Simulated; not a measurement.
{"formula": "La2Pd6Sn", "space_group": "P-3m1", "property": "plasma frequency and Fermi velocity", "method": {"name": "r²SCAN", "program": "The DFT code and BoltzTraP2 26.3.1", "known_error": "In our tests on 28 metals, its plasma frequencies missed the measured ones by 13% in the median and were mostly too high, most of all in the magnets Fe and FeSn, at 1.7 and 2.6 times the measured."}, "notes": ["BoltzTraP2 interpolated the bands from 352 irreducible k-points. The sums over the Fermi surface are at 300 K, without spin–orbit coupling. The plasma frequency is Drude's, unscreened. All electrons are taken to have one mean free path λ, which isn't calculated. Correlations that make electrons heavier are left out."], "values": {"plasma_frequency_eV": 3.51, "rms_fermi_velocity_1e5_m_per_s": 3.65, "resistivity_times_mean_free_path_1e-16_ohm_m2": 17.7, "lowest_plasma_frequency_eV": 2.87, "highest_plasma_frequency_eV": 4.53, "resistivity_times_mean_free_path_along_best_axis_1e-16_ohm_m2": 12.0, "resistivity_times_mean_free_path_along_worst_axis_1e-16_ohm_m2": 23.1}, "structure": {"cell": {"a": 5.808, "c": 6.166}, "sites": [["La", "2d", "1/3", "2/3", 0.1948], ["Pd", "6i", 0.1742, 0.8258, 0.6784], ["Sn", "1a", 0, 0, 0]], "relaxed_in": "r²SCAN", "starting_structure": "a calculated one from the Alexandria database"}, "ground_state": {"method": "r²SCAN", "program": "dft", "energy_above_hull_meV_per_atom": 53, "magnetic_order": "none"}, "notes_on_the_results": {"notes": ["The plasma frequency is 2.87 eV in the ab plane and 4.53 along c, with a root mean square of 3.51. On their own k-mesh, these sums have 0.71 states per eV and atom at the Fermi level.", "The resistivity times λ is 23.1 × 10⁻¹⁶ Ω m² in the ab plane and 12.0 along c, with a harmonic mean of 17.7."]}, "run_times": {"this_property": ["r²SCAN single point with band energies (9 atoms, 336 k-points, bands at 62 k-points): 16 s on 4 vCPUs (AMD EPYC).", "r²SCAN single point with band energies, 4 runs (9 atoms, 336 k-points): from 12 s (bands at 165 k-points) to 20 s (bands at 352 k-points) on 16 vCPUs (AMD EPYC), summing to 67 s.", "BoltzTraP2, band interpolation and Boltzmann transport, 3 runs (9 atoms, 4 bands): from 5 s (62 irreducible k-points) to 5 s (352 irreducible k-points) on 4 vCPUs (Intel Xeon), summing to 15 s.", "Together these used 20 vCPU-minutes."]}}